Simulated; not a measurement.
{"formula": "Li2Sn", "space_group": "Cmcm", "property": "orbital make-up of the electronic states", "method": {"name": "r²SCAN, with Löwdin's projections of the states", "program": "our DFT code", "known_error": "In our tests on 61 crystals, our DFT code and VASP agreed within 0.05 eV on a centre and 1 point on a share nine times in ten, but another choice of orbitals often changes a share by 10 to 60% of itself, and typically moves a centre by 0.1 eV, or by 0.3 for an early metal's d and 0.7 for a metal's p."}, "notes": ["Our DFT code projects the states on free atoms' orbitals, made orthogonal by Löwdin's method, and our own script averages over energy, so counts and shares are approximate.", "A shell's centre is the mean energy of the middle 80% of its filled states, over all its element's atoms, and its marks are the means around their 10% and 90% points. Its count includes its share of the bonds, so a formally empty shell has one too.", "Energies are from the Fermi level, and states are counted down to −17 eV. A shell may have gaps between its marks, so its centre is a mean and needn't be a level. Weight in a distant band can pull a mark far out, and the centre too.", "Densities of states are of both spins, and are converged to about 5%, except beside narrow peaks and in dips. Those at the Fermi level are averaged over about 0.1 eV, so beside a steep edge they take in its tail.", "The rest of the states lies in shells that aren't named, such as most elements' outer s, or in no orbital, as between the atoms. Most metals' empty p shells aren't projected on, so their neighbours' counts and shares take in part of that weight.", "These states are calculated without spin–orbit coupling, which would split Sn 5p."], "values": {"filled_shells": {"Sn 5s": {"electrons_per_atom": 1.5, "centre_eV": -7.49, "lower_mark_eV": -9.2, "upper_mark_eV": -3.7}, "Sn 5p": {"electrons_per_atom": 3.5, "centre_eV": -2.42, "lower_mark_eV": -4.9, "upper_mark_eV": -0.9}}, "states_at_the_fermi_level_per_eV_per_atom": 0.16, "mean_states_per_eV_per_atom_in_ranges_from_the_fermi_level": {"−1.5 to 0 eV": 0.23, "−0.3 to 0 eV": 0.13, "0 to 0.3 eV": 0.16, "0 to 1.5 eV": 0.23}, "shares_at_the_fermi_level_percent": {"Sn 5p": 76, "Sn 5s": 8, "the rest": 16}, "states_at_the_fermi_level_per_eV_per_atom_of_its_element": {"Sn 5s": 0.038, "Sn 5p": 0.36}}, "structure": {"cell": {"a": 9.019, "b": 5.079, "c": 4.884}, "sites": [["Li", "8g", 0.17, 0.1865, 0.25], ["Sn", "4c", 0, 0.6938, 0.25]], "relaxed_in": "r²SCAN", "starting_structure": "a calculated one from the Open Quantum Materials Database"}, "ground_state": {"method": "r²SCAN", "program": "our DFT code", "energy_above_hull_meV_per_atom": 6, "magnetic_order": "none"}, "notes_on_the_results": {"notes": ["Within 1.5 eV of the Fermi level the density of states, per eV and atom and averaged over about 0.1 eV, is highest (0.41) at the lower end of that range. Within 1.5 eV of the Fermi level it is lowest (0.093) at −0.30 eV."]}, "run_times": {"this_property": ["Our DFT code, r²SCAN single point with density of states (6 atoms, 448 k-points, 3,150-point k-mesh for the density of states): 11 s on 16 vCPUs (Intel Xeon)."]}}